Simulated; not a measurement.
{"material": "CuPd(110) on Ti-ended Ti₂AlC(0001) (211 MAX structure)", "family": "metal films on ceramics with which they would react", "design": {"metal": "CuPd(110)", "substrate": "Ti2AlC(0001):Ti"}, "interface": "CuPd(110) on Ti-ended Ti₂AlC(0001) (211 MAX structure)", "metal_structure": "caesium chloride", "model": "A clean film on a clean face, at 0 K. It is strained to a common cell with at least six of its atoms to a layer, and never to a smaller one or a multiple of that, even where the two lattices match, so it usually meets the face at many different sites. The work of adhesion is the work to part them, or twice the metal's surface energy if that is less. The contact angle follows from it by the Young–Dupré equation.", "method": "r²SCAN+rVV10 with PAW at 450 eV, in the DFT code. The learned potential PET-MAD searched for the face's reconstruction and the film's placing, and DFT relaxed the lowest that it found, with the ceramic's lower half held and the film's outer layers rigid. There is no dipole correction. Each material's crystal and surface energy, and an insulator's band edges, were calculated once beforehand, and aren't among this design's timed runs.", "check_against_measurements": {"summary": "This method failed its check. On 45 pairs that would react, changes in the work of adhesion were 1.3 J/m² from those of liquid drops, mostly read at second hand, where 0.45 was allowed and predicting none gives 0.94. Under half of the large changes had the right sign. The drops' works were divided by 0.78, for temperature. A real drop lies on the products of its reaction, while this film lies on the unreacted crystal. The angle was not scored, and the height and any barrier are unchecked.", "properties": {}}, "warnings": ["This face's ending names its highest atoms, or an ionic crystal's highest cation, which needn't make up its whole outer plane.", "The film is perfectly ordered, and none of its elements is let gather at a face. Its contact angle is only formal."], "caution": "Some of these results are doubtful; see the notes after them.", "work_of_adhesion_J_per_m2": 3.9, "work_to_part_J_per_m2": 4.77, "work_to_part_before_sides_relax_J_per_m2": 4.89, "work_to_part_by_PET_MAD_J_per_m2": 4.33, "given_back_as_sides_relax_J_per_m2": {"film": 0.1, "ceramic": 0.02}, "contact_angle_degrees": 0, "metal_surface_energy_J_per_m2": 1.95, "ceramic_surface_energy_mean_of_both_faces_J_per_m2": 2.33, "first_layer_above_highest_ceramic_atom_angstrom": 2.17, "first_layer_to_nearest_ceramic_atom": {"Cu–Al": {"least_angstrom": 6.86, "mean_angstrom": 6.89, "film_atoms": 6, "film_atoms_near_the_least": 6, "near_means_within_angstrom": 0.35}, "Cu–Ti": {"least_angstrom": 2.47, "mean_angstrom": 2.56, "film_atoms": 6, "film_atoms_near_the_least": 6, "near_means_within_angstrom": 0.35}, "Cu–C": {"least_angstrom": 3.33, "mean_angstrom": 3.54, "film_atoms": 6, "film_atoms_near_the_least": 4, "near_means_within_angstrom": 0.35}, "Pd–Al": {"least_angstrom": 6.84, "mean_angstrom": 6.86, "film_atoms": 6, "film_atoms_near_the_least": 6, "near_means_within_angstrom": 0.35}, "Pd–Ti": {"least_angstrom": 2.41, "mean_angstrom": 2.49, "film_atoms": 6, "film_atoms_near_the_least": 6, "near_means_within_angstrom": 0.35}, "Pd–C": {"least_angstrom": 3.35, "mean_angstrom": 3.52, "film_atoms": 6, "film_atoms_near_the_least": 6, "near_means_within_angstrom": 0.35}}, "in_the_top_angstrom_of_a_cell_of_the_bare_face": "1 Ti", "area_angstrom2": 80.5, "film_principal_strains": [0.0493, 0.0281], "angle_as_laid_between_film_shortest_in_plane_bond_and_face_shortest_repeat_degrees": 19.1, "k_mesh": [5, 2, 1], "crystals": ["Ti₂AlC is indexed in P63/mmc, with a = 3.049 Å, c = 13.687 Å, as DFT relaxed it. It started from the Materials Project's entry mp-12990, which PET-MAD relaxed first.", "CuPd is indexed in Pm-3m, with a = 2.966 Å, as DFT relaxed it. It started from the Crystallography Open Database's entry 9008813, which PET-MAD relaxed first."], "structure_relaxed_by_PET_MAD": {"cell_angstrom": [[-4.574, 2.641, 0.0], [-7.624, -13.204, 0.0], [0.0, 0.0, 30.831]], "elements": ["Al", "Al", "Al", "Al", "Al", "Al", "Al", "Al", "Al", "Al", "Ti", "Ti", "Ti", "Ti", "Ti", "Ti", "Ti", "Ti", "Ti", "Ti", "C", "C", "C", "C", "C", "C", "C", "C", "C", "C", "Ti", "Ti", "Ti", "Ti", "Ti", "Ti", "Ti", "Ti", "Ti", "Ti", "Al", "Al", "Al", "Al", "Al", "Al", "Al", "Al", "Al", "Al", "Ti", "Ti", "Ti", "Ti", "Ti", "Ti", "Ti", "Ti", "Ti", "Ti", "C", "C", "C", "C", "C", "C", "C", "C", "C", "C", "Ti", "Ti", "Ti", "Ti", "Ti", "Ti", "Ti", "Ti", "Ti", "Ti", "Pd", "Pd", "Pd", "Pd", "Pd", "Pd", "Cu", "Cu", "Cu", "Cu", "Cu", "Cu", "Pd", "Pd", "Pd", "Pd", "Pd", "Pd", "Cu", "Cu", "Cu", "Cu", "Cu", "Cu", "Pd", "Pd", "Pd", "Pd", "Pd", "Pd", "Cu", "Cu", "Cu", "Cu", "Cu", "Cu", "Pd", "Pd", "Pd", "Pd", "Pd", "Pd", "Cu", "Cu", "Cu", "Cu", "Cu", "Cu"], "positions_angstrom": [[-9.149, -8.803, 5.5], [-7.624, -11.444, 5.5], [-7.624, -6.162, 5.5], [-6.099, -8.803, 5.5], [-6.099, -3.521, 5.5], [-4.574, -6.162, 5.5], [-4.574, -0.88, 5.5], [-3.05, -3.521, 5.5], [-3.05, 1.76, 5.5], [-1.525, -0.88, 5.5], [-7.624, -9.683, 7.73], [-10.674, -9.683, 7.73], [-6.099, -7.042, 7.73], [-9.149, -7.042, 7.73], [-4.575, -4.402, 7.73], [-7.624, -4.402, 7.73], [-3.05, -1.761, 7.73], [-6.099, -1.761, 7.73], [-1.525, 0.88, 7.73], [-4.575, 0.88, 7.73], [-6.099, -10.564, 8.892], [-9.149, -10.564, 8.892], [-4.574, -7.923, 8.892], [-7.624, -7.923, 8.892], [-3.05, -5.282, 8.892], [-6.099, -5.282, 8.892], [-1.525, -2.641, 8.892], [-4.574, -2.641, 8.892], [-0.0, -0.0, 8.892], [-3.05, -0.0, 8.892], [-9.148, -8.803, 10.03], [-7.624, -11.444, 10.03], [-7.624, -6.162, 10.03], [-6.099, -8.803, 10.03], [-6.099, -3.521, 10.03], [-4.574, -6.162, 10.03], [-4.574, -0.88, 10.03], [-3.049, -3.521, 10.03], [-3.049, 1.76, 10.03], [-1.525, -0.88, 10.03], [-7.619, -9.685, 12.309], [-10.674, -9.682, 12.308], [-6.101, -7.044, 12.311], [-9.149, -7.042, 12.309], [-4.581, -4.406, 12.306], [-7.628, -4.402, 12.311], [-3.046, -1.758, 12.302], [-6.095, -1.768, 12.304], [-1.523, 0.883, 12.31], [-4.573, 0.882, 12.306], [-9.141, -8.813, 14.586], [-7.617, -11.447, 14.583], [-7.627, -6.16, 14.585], [-6.09, -8.815, 14.592], [-6.1, -3.528, 14.583], [-4.585, -6.17, 14.59], [-4.564, -0.893, 14.575], [-3.044, -3.533, 14.57], [-10.676, -11.448, 14.581], [-1.52, -0.879, 14.577], [-6.075, -10.574, 15.748], [-9.146, -10.566, 15.728], [-4.578, -7.923, 15.757], [-7.616, -7.943, 15.725], [-3.051, -5.274, 15.718], [-6.115, -5.288, 15.746], [-1.518, -2.673, 15.705], [-4.557, -2.65, 15.728], [-0.012, -0.005, 15.745], [-3.044, 0.001, 15.739], [-7.606, -9.719, 16.911], [-10.694, -9.698, 16.878], [-6.133, -7.049, 16.888], [-9.096, -7.046, 16.879], [-4.586, -4.4, 16.872], [-7.63, -4.364, 16.9], [-3.007, -1.766, 16.857], [-6.08, -1.787, 16.902], [-1.529, 0.92, 16.901], [-4.596, 0.858, 16.872], [-3.992, -1.768, 19.102], [-11.266, -11.848, 19.087], [-3.314, -4.707, 19.076], [-7.473, -8.283, 19.09], [-7.665, -5.595, 19.08], [-7.34, -11.601, 19.061], [-5.849, -3.655, 19.075], [-6.052, -0.209, 19.067], [-5.117, -6.574, 19.131], [-9.393, -10.04, 19.102], [-9.98, -7.164, 19.194], [-9.25, -13.541, 19.1], [-5.875, -1.986, 21.16], [-1.464, -1.598, 21.253], [-5.563, -5.098, 21.179], [-9.615, -8.651, 21.212], [-5.307, -8.161, 21.16], [-9.32, -11.729, 21.149], [-3.571, -3.289, 21.189], [-3.745, -0.254, 21.166], [-7.843, -3.795, 21.101], [-7.319, -9.948, 21.14], [-7.618, -6.883, 21.266], [-11.628, -10.405, 21.199], [-3.641, -1.803, 23.234], [-11.519, -11.927, 23.234], [-3.387, -4.884, 23.234], [-7.453, -8.406, 23.234], [-7.707, -5.325, 23.234], [-7.199, -11.487, 23.234], [-5.674, -3.564, 23.234], [-5.928, -0.483, 23.234], [-5.42, -6.645, 23.234], [-9.486, -10.166, 23.234], [-9.74, -7.085, 23.234], [-9.232, -13.247, 23.234], [-5.801, -2.023, 25.331], [-1.481, -1.583, 25.331], [-5.547, -5.104, 25.331], [-9.613, -8.626, 25.331], [-5.293, -8.185, 25.331], [-9.359, -11.707, 25.331], [-3.514, -3.344, 25.331], [-3.768, -0.263, 25.331], [-7.834, -3.784, 25.331], [-7.326, -9.946, 25.331], [-7.58, -6.865, 25.331], [-11.646, -10.386, 25.331]]}, "structure_relaxed_by_DFT": {"cell_angstrom": [[-4.574, 2.641, 0.0], [-7.624, -13.204, 0.0], [0.0, 0.0, 30.831]], "elements": ["Al", "Al", "Al", "Al", "Al", "Al", "Al", "Al", "Al", "Al", "Ti", "Ti", "Ti", "Ti", "Ti", "Ti", "Ti", "Ti", "Ti", "Ti", "C", "C", "C", "C", "C", "C", "C", "C", "C", "C", "Ti", "Ti", "Ti", "Ti", "Ti", "Ti", "Ti", "Ti", "Ti", "Ti", "Al", "Al", "Al", "Al", "Al", "Al", "Al", "Al", "Al", "Al", "Ti", "Ti", "Ti", "Ti", "Ti", "Ti", "Ti", "Ti", "Ti", "Ti", "C", "C", "C", "C", "C", "C", "C", "C", "C", "C", "Ti", "Ti", "Ti", "Ti", "Ti", "Ti", "Ti", "Ti", "Ti", "Ti", "Pd", "Pd", "Pd", "Pd", "Pd", "Pd", "Cu", "Cu", "Cu", "Cu", "Cu", "Cu", "Pd", "Pd", "Pd", "Pd", "Pd", "Pd", "Cu", "Cu", "Cu", "Cu", "Cu", "Cu", "Pd", "Pd", "Pd", "Pd", "Pd", "Pd", "Cu", "Cu", "Cu", "Cu", "Cu", "Cu", "Pd", "Pd", "Pd", "Pd", "Pd", "Pd", "Cu", "Cu", "Cu", "Cu", "Cu", "Cu"], "positions_angstrom": [[-9.149, -8.803, 5.5], [-7.624, -11.444, 5.5], [-7.624, -6.162, 5.5], [-6.099, -8.803, 5.5], [-6.099, -3.521, 5.5], [-4.574, -6.162, 5.5], [-4.574, -0.88, 5.5], [-3.05, -3.521, 5.5], [-3.05, 1.76, 5.5], [-1.525, -0.88, 5.5], [-7.624, -9.683, 7.73], [-10.674, -9.683, 7.73], [-6.099, -7.042, 7.73], [-9.149, -7.042, 7.73], [-4.575, -4.402, 7.73], [-7.624, -4.402, 7.73], [-3.05, -1.761, 7.73], [-6.099, -1.761, 7.73], [-1.525, 0.88, 7.73], [-4.575, 0.88, 7.73], [-6.099, -10.564, 8.892], [-9.149, -10.564, 8.892], [-4.574, -7.923, 8.892], [-7.624, -7.923, 8.892], [-3.05, -5.282, 8.892], [-6.099, -5.282, 8.892], [-1.525, -2.641, 8.892], [-4.574, -2.641, 8.892], [-0.0, -0.0, 8.892], [-3.05, -0.0, 8.892], [-9.148, -8.803, 10.03], [-7.624, -11.444, 10.03], [-7.624, -6.162, 10.03], [-6.099, -8.803, 10.03], [-6.099, -3.521, 10.03], [-4.574, -6.162, 10.03], [-4.574, -0.88, 10.03], [-3.049, -3.521, 10.03], [-3.049, 1.76, 10.03], [-1.525, -0.88, 10.03], [-7.614, -9.68, 12.311], [-10.673, -9.679, 12.313], [-6.096, -7.039, 12.314], [-9.146, -7.037, 12.312], [-4.574, -4.399, 12.313], [-7.622, -4.394, 12.314], [-3.044, -1.753, 12.312], [-6.088, -1.76, 12.312], [-1.521, 0.886, 12.316], [-4.57, 0.885, 12.315], [-9.138, -8.797, 14.581], [-7.615, -11.429, 14.578], [-7.62, -6.14, 14.576], [-6.087, -8.798, 14.584], [-6.093, -3.514, 14.583], [-4.576, -6.153, 14.587], [-4.563, -0.876, 14.584], [-3.04, -3.515, 14.578], [-10.672, -11.43, 14.581], [-1.519, -0.861, 14.582], [-6.075, -10.553, 15.741], [-9.141, -10.545, 15.734], [-4.569, -7.906, 15.751], [-7.612, -7.925, 15.712], [-3.045, -5.26, 15.718], [-6.109, -5.274, 15.748], [-1.515, -2.654, 15.725], [-4.554, -2.633, 15.735], [-0.006, 0.017, 15.742], [-3.044, 0.023, 15.744], [-7.595, -9.702, 16.909], [-10.693, -9.668, 16.877], [-6.13, -7.042, 16.883], [-9.089, -7.026, 16.874], [-4.575, -4.392, 16.881], [-7.623, -4.358, 16.904], [-3.006, -1.742, 16.875], [-6.08, -1.783, 16.907], [-1.524, 0.944, 16.903], [-4.591, 0.892, 16.88], [-3.947, -1.811, 19.093], [-11.29, -11.894, 19.084], [-3.327, -4.718, 19.047], [-7.517, -8.262, 19.045], [-7.751, -5.555, 19.071], [-7.327, -11.658, 19.032], [-5.859, -3.658, 19.055], [-6.01, -0.243, 19.05], [-5.181, -6.517, 19.123], [-9.384, -10.106, 19.085], [-10.047, -7.192, 19.144], [-9.252, -13.561, 19.063], [-5.869, -2.0, 21.102], [-1.463, -1.598, 21.202], [-5.58, -5.085, 21.144], [-9.607, -8.642, 21.145], [-5.291, -8.184, 21.082], [-9.312, -11.767, 21.092], [-3.56, -3.312, 21.153], [-3.757, -0.27, 21.13], [-7.862, -3.782, 21.067], [-7.327, -9.956, 21.081], [-7.577, -6.89, 21.219], [-11.598, -10.411, 21.163], [-3.642, -1.809, 23.157], [-11.52, -11.932, 23.157], [-3.388, -4.89, 23.157], [-7.454, -8.411, 23.157], [-7.708, -5.33, 23.157], [-7.2, -11.492, 23.157], [-5.675, -3.57, 23.157], [-5.929, -0.489, 23.157], [-5.421, -6.651, 23.157], [-9.487, -10.172, 23.157], [-9.741, -7.091, 23.157], [-9.233, -13.253, 23.157], [-5.802, -2.029, 25.254], [-1.482, -1.589, 25.254], [-5.548, -5.11, 25.254], [-9.614, -8.631, 25.254], [-5.294, -8.191, 25.254], [-9.36, -11.712, 25.254], [-3.515, -3.35, 25.254], [-3.769, -0.269, 25.254], [-7.835, -3.79, 25.254], [-7.327, -9.952, 25.254], [-7.581, -6.871, 25.254], [-11.647, -10.392, 25.254]]}, "work_of_adhesion_is_capped": "The calculated work to part is larger than the metal's own work of cohesion, so the work of adhesion is the latter. The work to part is the interface's, and a margin of under about 0.1 J/m² doesn't settle which would break first.", "notes_on_the_results": {"known_limit": "The work to part is the strained film's, while the metal's surface energy is the unstrained one. The contact angle, the cap on the work of adhesion and any interface energy therefore mix the two, and may be biased where the strain changes the film's area by over 5%, as it does in this cell. The size of that bias wasn't calculated. ", "warnings": ["By PET-MAD's energies of known phases, these two would react, by 0.19 eV an atom. This is their contact before any new phase has grown."]}, "run_times": ["search of a film's placings with PET-MAD (128 atoms): 48 s on 16 vCPUs (Intel Xeon).", "r²SCAN+rVV10 relaxation of a slab, 5 runs (48 to 128 atoms): 88 to 481 s each on 16 vCPUs (Intel Xeon)."]}